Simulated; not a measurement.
{"material": "phosphorene on HfS₂", "family": "stacked monolayers of unlike semiconductors", "design": {"first": "HfS2", "second": "phosphorene"}, "what": "The band offsets of one monolayer on another. The barrier for an electron is the second sheet's conduction edge less the first's, and for a hole the first's valence edge less the second's. Where a sheet's two faces are of different elements, the one named last faces the other sheet. A polar sheet's free structure may be given either way up. No sheet's stability was tested. Structures are Cartesian, in Å.", "method": "Each free sheet is relaxed in r²SCAN+rVV10 within its structure type, after a rough relaxation in PBEsol. Its band edges against the vacuum are HSE06's, with r²SCAN's shift by spin–orbit coupling. A slightly strained common cell, relaxed in r²SCAN+rVV10, adds the dipole that joining makes. It stands for a twisted or incommensurate stack, on which the spacing and binding depend. The sheets' mixing of states and screening of each other are left out, as are excitons, and an alloy is one ordered cell. All is in VASP, without spin polarisation.", "check_against_measurements": {"summary": "No barrier for electrons was scored against a measurement in this family. Five between dichalcogenides of Mo, W or Pt were missed by 0.07 eV on average (Baranowski 2017, Li 2021, Catanzaro 2023, Zhao 2024, Zhang 2025). The one that was found for another sheet, from MoS₂ into BN, is converted from two measurements for holes that disagree (Xing 2020, Huberich 2026), and the calculation is 1.3 eV under their mean. The barrier for holes failed its check, mostly through doubtful measurements that it missed by up to 2.8 eV, as from WSe₂ into SnS₂ (Zribi 2019). It was 0.4 to 0.5 eV too small into BN from three dichalcogenides (Ulstrup 2019, Sushko 2020, Magorrian 2022), and 0.4 too large from MoSe₂ into PbI₂ (Xiao 2020). From WS₂ into GaS it is 0.97 eV, against 0.58 for stoichiometric GaS and 0.92 for a sulphur-poor film (Lu 2021). The least change below is a guess from those misses. No binding energy was checked.", "properties": {"barrier for electrons": {"bar": "unchecked", "least_change_taken_as_resolved": "0.6 eV"}}, "failed": {"barrier for holes": "an error in a change of 1.12 eV, against a bar of 0.35 and 1.07 for predicting no change, mostly through three doubtful measurements among nine"}}, "first": {"name": "HfS2", "formula": "HfS2", "structure_type": "octahedra, like CdI₂", "edges_against_the_facing_vacuum_eV": {"r2SCAN": {"valence": -6.692, "conduction": -5.065}, "HSE06": {"valence": -6.999, "conduction": -4.911}, "HSE06_with_spin_orbit_shift": {"valence": -6.925, "conduction": -4.918}}, "edges_in_this_cell's_zone": ["Γ", "M"], "gap_eV": 2.007, "least_direct_gap_eV": 2.883, "vacuum_rise_from_far_to_facing_side_eV": 0.0, "before_relaxing": {"symbols": ["S", "Hf", "S"], "cell": [[3.6465, 0.0, 0.0], [-1.82325, 3.157962, 0.0], [0.0, 0.0, 16.877623]], "positions": [[-0.0, 2.105308, 7.0], [0.0, 0.0, 8.438812], [1.82325, 1.052654, 9.877623]]}, "relaxed": {"symbols": ["S", "Hf", "S"], "cell": [[3.628752, 0.0, 0.0], [-1.814376, 3.142591, 0.0], [0.0, 0.0, 16.875097]], "positions": [[-0.0, 2.095061, 7.0], [-0.0, 0.0, 8.437548], [1.814376, 1.04753, 9.875097]]}}, "second": {"name": "phosphorene", "formula": "P", "structure_type": "puckered, like black phosphorus", "edges_against_the_facing_vacuum_eV": {"r2SCAN": {"valence": -5.189, "conduction": -4.121}, "HSE06": {"valence": -5.442, "conduction": -3.887}, "HSE06_with_spin_orbit_shift": {"valence": -5.441, "conduction": -3.887}}, "edges_in_this_cell's_zone": ["0.09 Å⁻¹ from Γ", "Γ"], "gap_eV": 1.554, "least_direct_gap_eV": 1.555, "vacuum_rise_from_far_to_facing_side_eV": 0.0, "before_relaxing": {"symbols": ["P", "P", "P", "P"], "cell": [[3.2956, 0.0, 0.0], [0.0, 4.5368, 0.0], [0.0, 0.0, 16.0972]], "positions": [[0.0, 0.362944, 9.0972], [1.6478, 1.905456, 9.0972], [1.6478, 2.631344, 7.0], [0.0, -0.362944, 7.0]]}, "relaxed": {"symbols": ["P", "P", "P", "P"], "cell": [[3.280529, 0.0, 0.0], [0.0, 4.582374, 0.0], [0.0, 0.0, 16.082284]], "positions": [[0.0, 0.414175, 9.082284], [1.640265, 1.877012, 9.082284], [1.640265, 2.705361, 7.0], [0.0, 4.168199, 7.0]]}}, "alignment": "type II, with electrons in HfS₂ and holes in phosphorene, 0.61 eV apart", "barriers_from_first_into_second_eV": {"electron": 0.948, "hole": -1.401}, "stack": {"principal_strains": [[0.0161, -0.0086], [0.0089, -0.0153]], "spacing_A": 3.409, "rigid_binding_meV_per_A2": 16.44, "rise_of_second_sheet_by_the_dipole_eV": -0.083, "before_relaxing": {"symbols": ["S", "Hf", "S", "S", "Hf", "S", "S", "Hf", "S", "S", "Hf", "S", "S", "Hf", "S", "S", "Hf", "S", "S", "Hf", "S", "S", "Hf", "S", "S", "Hf", "S", "S", "Hf", "S", "S", "Hf", "S", "S", "Hf", "S", "S", "Hf", "S", "P", "P", "P", "P", "P", "P", "P", "P", "P", "P", "P", "P", "P", "P", "P", "P", "P", "P", "P", "P", "P", "P", "P", "P", "P", "P", "P", "P", "P", "P", "P", "P", "P", "P", "P", "P", "P", "P", "P", "P"], "cell": [[9.667713, 0.0, 0.0], [-3.820177, 15.446423, 0.0], [0.0, 0.0, 22.368381]], "positions": [[6.111326, 4.356683, 7.0], [7.454744, 5.940932, 8.437548], [5.373671, 6.336994, 9.875097], [5.505565, 0.792124, 7.0], [6.848983, 2.376373, 8.437548], [4.767909, 2.772435, 9.875097], [3.898357, 10.297615, 7.0], [5.241775, 11.881864, 8.437548], [3.160702, 12.277927, 9.875097], [3.292596, 6.733056, 7.0], [4.636014, 8.317305, 8.437548], [2.55494, 8.713367, 9.875097], [2.686835, 3.168497, 7.0], [4.030253, 4.752746, 8.437548], [1.949179, 5.148808, 9.875097], [-1.739103, 15.050361, 7.0], [3.424491, 1.188186, 8.437548], [1.343418, 1.584249, 9.875097], [1.079627, 12.673988, 7.0], [2.423045, 14.258237, 8.437548], [0.341971, 14.654299, 9.875097], [0.473866, 9.109429, 7.0], [1.817284, 10.693678, 8.437548], [-0.26379, 11.08974, 9.875097], [-0.131895, 5.54487, 7.0], [1.211523, 7.129119, 8.437548], [-0.869551, 7.525181, 9.875097], [8.930057, 1.98031, 7.0], [0.605761, 3.564559, 8.437548], [8.192401, 3.960622, 9.875097], [4.504119, 13.862175, 7.0], [0.0, 0.0, 8.437548], [7.586639, 0.396062, 9.875097], [-2.344864, 11.485802, 7.0], [-1.001446, 13.070051, 8.437548], [-3.08252, 13.466113, 9.875097], [6.717088, 7.921243, 7.0], [-1.607208, 9.505491, 8.437548], [5.979432, 9.901554, 9.875097], [1.122979, 13.93217, 13.286097], [1.894671, 11.894429, 13.286097], [2.662776, 11.615206, 15.368381], [4.603977, 12.66675, 15.368381], [5.372082, 12.387527, 13.286097], [6.143774, 10.349786, 13.286097], [6.911878, 10.070564, 15.368381], [-0.814633, 11.122108, 15.368381], [-0.046528, 10.842885, 13.286097], [0.725164, 8.805144, 13.286097], [1.493268, 8.525921, 15.368381], [3.434469, 9.577466, 15.368381], [4.202574, 9.298243, 13.286097], [4.974267, 7.260502, 13.286097], [5.742371, 6.981279, 15.368381], [7.683572, 8.032823, 15.368381], [-1.216036, 7.7536, 13.286097], [-0.444343, 5.715859, 13.286097], [0.323761, 5.436637, 15.368381], [2.264962, 6.488181, 15.368381], [3.033067, 6.208958, 13.286097], [3.80476, 4.171217, 13.286097], [4.572864, 3.891994, 15.368381], [6.514065, 4.943539, 15.368381], [7.28217, 4.664315, 13.286097], [8.053863, 2.626575, 13.286097], [8.821967, 2.347352, 15.368381], [1.095455, 3.398896, 15.368381], [1.86356, 3.119673, 13.286097], [2.635252, 1.081932, 13.286097], [3.403356, 0.80271, 15.368381], [5.344558, 1.854254, 15.368381], [6.112663, 1.575031, 13.286097], [3.064179, 14.983713, 13.286097], [3.832283, 14.704491, 15.368381], [9.593661, 0.309612, 15.368381], [-3.126124, 15.476812, 13.286097], [-2.354431, 13.439071, 13.286097], [-1.586327, 13.159848, 15.368381], [0.354874, 14.211393, 15.368381]]}, "relaxed": {"symbols": ["S", "Hf", "S", "S", "Hf", "S", "S", "Hf", "S", "S", "Hf", "S", "S", "Hf", "S", "S", "Hf", "S", "S", "Hf", "S", "S", "Hf", "S", "S", "Hf", "S", "S", "Hf", "S", "S", "Hf", "S", "S", "Hf", "S", "S", "Hf", "S", "P", "P", "P", "P", "P", "P", "P", "P", "P", "P", "P", "P", "P", "P", "P", "P", "P", "P", "P", "P", "P", "P", "P", "P", "P", "P", "P", "P", "P", "P", "P", "P", "P", "P", "P", "P", "P", "P", "P", "P"], "cell": [[9.667713, 0.0, 0.0], [-3.820177, 15.446423, 0.0], [0.0, 0.0, 22.382892]], "positions": [[6.103131, 4.346803, 7.001331], [7.454516, 5.939069, 8.430866], [5.383032, 6.34213, 9.86576], [5.498636, 0.784636, 7.001464], [6.848071, 2.375779, 8.432964], [4.775393, 2.781603, 9.870181], [3.890813, 10.292461, 7.000507], [5.240836, 11.882253, 8.433465], [3.170379, 12.2874, 9.869058], [3.28319, 6.723721, 7.0], [4.634346, 8.315751, 8.432721], [2.562928, 8.720546, 9.871116], [2.680006, 3.160181, 7.001761], [4.031135, 4.751825, 8.435918], [1.955319, 5.15471, 9.87138], [-1.747172, 15.044635, 7.004613], [3.427839, 1.189459, 8.436989], [1.348928, 1.592593, 9.868573], [1.073321, 12.665671, 7.003104], [2.424248, 14.258, 8.433187], [0.350023, 14.662684, 9.86705], [0.468667, 9.100402, 7.004006], [1.820688, 10.692206, 8.43539], [-0.257037, 11.096472, 9.862113], [-0.139315, 5.536401, 7.003237], [1.215533, 7.127118, 8.436465], [-0.862035, 7.530626, 9.861568], [8.921833, 1.973875, 7.001113], [0.608232, 3.564642, 8.432983], [8.200728, 3.966625, 9.865816], [4.496902, 13.856382, 7.001985], [5.7e-05, 0.002, 8.432514], [7.593474, 0.407868, 9.867961], [-2.354027, 11.480584, 7.003043], [-0.99758, 13.072216, 8.433018], [-3.075597, 13.475257, 9.863695], [6.707657, 7.910914, 7.002528], [-1.605436, 9.506089, 8.428743], [5.985305, 9.904769, 9.862341], [1.116738, 13.938384, 13.283211], [1.896168, 11.878803, 13.28027], [2.655211, 11.626121, 15.370481], [4.605879, 12.656996, 15.364993], [5.367447, 12.39716, 13.271203], [6.157949, 10.340036, 13.285958], [6.907339, 10.079966, 15.37932], [-0.809805, 11.11238, 15.382892], [-0.059285, 10.854377, 13.292604], [0.726565, 8.796903, 13.271168], [1.488115, 8.536331, 15.363018], [3.438165, 9.56889, 15.365765], [4.200249, 9.312309, 13.272859], [4.982201, 7.253961, 13.282314], [5.736278, 6.991704, 15.374104], [-1.979679, 8.021469, 15.377682], [-1.229216, 7.766562, 13.284524], [-0.439066, 5.707616, 13.269281], [0.320143, 5.446598, 15.363581], [2.271509, 6.479776, 15.365905], [3.029009, 6.224013, 13.272825], [3.810398, 4.162766, 13.271692], [4.564976, 3.903829, 15.365851], [6.51666, 4.934279, 15.366168], [7.272192, 4.675746, 13.271049], [8.062939, 2.613924, 13.270933], [8.817443, 2.356563, 15.366026], [1.102064, 3.388878, 15.365946], [1.856771, 3.13247, 13.271904], [2.643275, 1.071467, 13.269344], [3.396905, 0.813202, 15.36461], [5.347702, 1.845737, 15.363492], [6.108231, 1.582469, 13.27002], [3.069831, 14.968097, 13.279831], [3.825337, 14.714288, 15.370995], [-0.069653, 0.297225, 15.364749], [0.688236, 0.037778, 13.270692], [-2.341572, 13.42621, 13.281032], [-1.590721, 13.169715, 15.375756], [0.358771, 14.202733, 15.373725]]}}, "run_times": ["r²SCAN+rVV10 relaxation of a free sheet in VASP, on 9×9 k-points (3 atoms): 265 s on 16 vCPUs (Intel Xeon).", "r²SCAN and HSE06 bands of a free sheet in VASP, on 18×18 k-points (3 atoms): 206 s on 16 vCPUs (Intel Xeon).", "r²SCAN bands of a free sheet with spin–orbit coupling in VASP, on 36×36 k-points (3 atoms): 525 s on 16 vCPUs (AMD EPYC).", "r²SCAN+rVV10 relaxation of a free sheet in VASP, on 10×7 k-points (4 atoms): 327 s on 16 vCPUs (Intel Xeon).", "r²SCAN and HSE06 bands of a free sheet in VASP, on 14×10 k-points (4 atoms): 232 s on 16 vCPUs (AMD EPYC).", "r²SCAN bands of a free sheet with spin–orbit coupling in VASP, on 42×30 k-points (4 atoms): 852 s on 16 vCPUs (AMD EPYC).", "r²SCAN+rVV10 search for the stack's spacing in VASP, on 3×2 k-points (79 atoms): 1,461 s on 60 vCPUs (Intel Xeon).", "r²SCAN+rVV10 relaxation of the stack in VASP, on 3×2 k-points (79 atoms): 3,411 s on 60 vCPUs (Intel Xeon).", "r²SCAN+rVV10 energy and dipole of the stack in VASP, on 3×2 k-points (79 atoms): 943 s on 60 vCPUs (AMD EPYC).", "r²SCAN+rVV10 energy and dipole of the stack's lower sheet in VASP, on 3×2 k-points (39 atoms): 1,165 s on 60 vCPUs (Intel Xeon).", "r²SCAN+rVV10 energy and dipole of the stack's upper sheet in VASP, on 3×2 k-points (40 atoms): 286 s on 60 vCPUs (AMD EPYC)."]}